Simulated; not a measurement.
{"material": "amorphous Si₀.₉Zr₀.₁O₂ on GaN", "family": "amorphous insulators on GaN and silicon carbide", "design": {"channel": "GaN", "host": "Si", "guest": "Zr", "share": 0.1, "nitrogen": 0}, "what": "one periodic stack of amorphous Si₀.₉Zr₀.₁O₂ and GaN(0001), with two interfaces", "formula": "Ga120Zr4H18N120O89Si36", "method": "Quenched from the melt with the learned potential PET-MAD, and partly relaxed in r²SCAN with the channel's inner planes held. The barriers use this stack's line-up, HSE06 edges for the channel, and dielectric-dependent PBE0 edges for the vibrating glass. The channel is two mirrored halves, whose backs are capped with hydrogen and face each other across a gap.", "check_against_measurements": {"summary": "Barriers for holes were compared with 18 photoemission values from three groups, mostly of simple oxides on GaN. A change of insulator within one group's values was 0.63 eV off, against 1.03 eV for predicting no change, but among the metal oxides alone it was hardly better than predicting no change. Barriers for electrons failed the same check (1.6 eV off, no better than no change), and oxynitrides, the interface's own dipole and the other properties are unchecked.", "properties": {"barrier for holes": {"bar": "missed, with an error in a change of 0.63 eV, where 0.5 was allowed and predicting no change gives 1.03", "least_change_taken_as_resolved": "0.65 eV"}}, "failed": {"barrier for electrons": "an error in a change of 1.63 eV, against a bar of 0.50 and 1.60 for predicting no change"}}, "known_limit": "Against 12 measured cases on GaN and SiC, ten of this method's conduction edges were within about 0.8 eV, as often high as low. MgO's was about 3 eV too low, and that of an oxide of Al and Ti 1.5 eV too high. So a change in the barrier for electrons between insulators was no better than predicting none.", "caveats": ["By our own rule, a cell is partly crystallised if its cations' strongest Bragg peak is over half a perfect crystal's. Glassy ones have 0.15 to 0.4 of it, and some lie between.", "The hybrid's gaps of these glasses can miss those of real films by about 2 eV either way. Silica's is 9.9 eV against a measured 8.9 (Afanas'ev and Stesmans, 2000), and MgO's barriers on GaN are 2.3 eV for holes and 0.1 for electrons, against a measured 1.2 and 2.8 (Supardan and colleagues, 2019)."], "against_photoemission": "This very pair wasn't compared. In the check's SiO₂ on GaN, the barrier for holes is within 0.1 eV of the median of 2 series of measurements (whose values span 1.2 eV). This design may miss by another amount.", "quench_ps": 13.8, "partly_crystallised": false, "strongest_bragg_peak_of_the_cations": 0.234, "barriers_ev": {"electrons": 4.402, "holes": 1.834}, "r2scan_gap_at_one_k_point_ev": 1.972, "largest_force_left_ev_angstrom": 0.102, "structure_from_learned_potential": {"lattice_angstrom": [[9.567, 5.524, 0.0], [-9.567, 5.524, 0.0], [0.0, 0.0, 47.786]], "sites_fractional": [["Ga", 0.9925, 0.4965, 0.5868], ["Ga", 0.1576, 0.831, 0.5878], ["Ga", 0.9993, 0.0042, 0.5869], ["Ga", 0.1684, 0.3468, 0.5868], ["Ga", 0.3194, 0.6487, 0.5876], ["Ga", 0.3291, 0.1797, 0.5918], ["Ga", 0.5096, 0.5139, 0.5857], ["Ga", 0.6554, 0.8203, 0.5832], ["Ga", 0.4997, 0.0052, 0.5859], ["Ga", 0.6684, 0.3519, 0.59], ["Ga", 0.8367, 0.675, 0.585], ["Ga", 0.8314, 0.1649, 0.5867], ["N", 0.1642, 0.6657, 0.5747], ["N", 0.3303, 0.0059, 0.578], ["N", 0.1656, 0.1764, 0.575], ["N", 0.3407, 0.5025, 0.572], ["N", 0.4888, 0.8313, 0.5758], ["N", 0.4974, 0.3377, 0.5749], ["N", 0.6729, 0.6668, 0.5696], ["N", 0.8255, 0.9926, 0.5733], ["N", 0.6646, 0.1758, 0.5764], ["N", 0.8338, 0.5064, 0.5732], ["N", 0.0011, 0.8396, 0.5716], ["N", 0.9956, 0.3301, 0.5727], ["Ga", 0.1661, 0.6664, 0.5332], ["Ga", 0.3316, 0.0013, 0.5339], ["Ga", 0.1671, 0.1684, 0.5337], ["Ga", 0.3344, 0.4999, 0.5319], ["Ga", 0.4978, 0.8326, 0.5327], ["Ga", 0.4995, 0.3336, 0.5338], ["Ga", 0.6676, 0.6657, 0.5304], ["Ga", 0.8337, 0.9992, 0.5326], ["Ga", 0.6675, 0.1695, 0.5334], ["Ga", 0.8332, 0.5007, 0.5327], ["Ga", 0.9995, 0.8339, 0.532], ["Ga", 0.9999, 0.3328, 0.5325], ["N", 0.0, 0.5, 0.5194], ["N", 0.1667, 0.8333, 0.5194], ["N", 0.0, 0.0, 0.5194], ["N", 0.1667, 0.3333, 0.5194], ["N", 0.3333, 0.6667, 0.5194], ["N", 0.3333, 0.1667, 0.5194], ["N", 0.5, 0.5, 0.5194], ["N", 0.6667, 0.8333, 0.5194], ["N", 0.5, 0.0, 0.5194], ["N", 0.6667, 0.3333, 0.5194], ["N", 0.8333, 0.6667, 0.5194], ["N", 0.8333, 0.1667, 0.5194], ["Ga", 0.0, 0.5, 0.4785], ["Ga", 0.1667, 0.8333, 0.4785], ["Ga", 0.0, 0.0, 0.4785], ["Ga", 0.1667, 0.3333, 0.4785], ["Ga", 0.3333, 0.6667, 0.4785], ["Ga", 0.3333, 0.1667, 0.4785], ["Ga", 0.5, 0.5, 0.4785], ["Ga", 0.6667, 0.8333, 0.4785], ["Ga", 0.5, 0.0, 0.4785], ["Ga", 0.6667, 0.3333, 0.4785], ["Ga", 0.8333, 0.6667, 0.4785], ["Ga", 0.8333, 0.1667, 0.4785], ["N", 0.1667, 0.6667, 0.4651], ["N", 0.3333, 1.0, 0.4651], ["N", 0.1667, 0.1667, 0.4651], ["N", 0.3333, 0.5, 0.4651], ["N", 0.5, 0.8333, 0.4651], ["N", 0.5, 0.3333, 0.4651], ["N", 0.6667, 0.6667, 0.4651], ["N", 0.8333, 1.0, 0.4651], ["N", 0.6667, 0.1667, 0.4651], ["N", 0.8333, 0.5, 0.4651], ["N", 0.0, 0.8333, 0.4651], ["N", 1.0, 0.3333, 0.4651], ["Ga", 0.1667, 0.6667, 0.4241], ["Ga", 0.3333, 1.0, 0.4241], ["Ga", 0.1667, 0.1667, 0.4241], ["Ga", 0.3333, 0.5, 0.4241], ["Ga", 0.5, 0.8333, 0.4241], ["Ga", 0.5, 0.3333, 0.4241], ["Ga", 0.6667, 0.6667, 0.4241], ["Ga", 0.8333, 1.0, 0.4241], ["Ga", 0.6667, 0.1667, 0.4241], ["Ga", 0.8333, 0.5, 0.4241], ["Ga", 0.0, 0.8333, 0.4241], ["Ga", 1.0, 0.3333, 0.4241], ["N", 0.0, 0.5, 0.4107], ["N", 0.1667, 0.8333, 0.4107], ["N", 0.0, 0.0, 0.4107], ["N", 0.1667, 0.3333, 0.4107], ["N", 0.3333, 0.6667, 0.4107], ["N", 0.3333, 0.1667, 0.4107], ["N", 0.5, 0.5, 0.4107], ["N", 0.6667, 0.8333, 0.4107], ["N", 0.5, 0.0, 0.4107], ["N", 0.6667, 0.3333, 0.4107], ["N", 0.8333, 0.6667, 0.4107], ["N", 0.8333, 0.1667, 0.4107], ["Ga", 0.0, 0.5, 0.3698], ["Ga", 0.1667, 0.8333, 0.3698], ["Ga", 0.0, 0.0, 0.3698], ["Ga", 0.1667, 0.3333, 0.3698], ["Ga", 0.3333, 0.6667, 0.3698], ["Ga", 0.3333, 0.1667, 0.3698], ["Ga", 0.5, 0.5, 0.3698], ["Ga", 0.6667, 0.8333, 0.3698], ["Ga", 0.5, 0.0, 0.3698], ["Ga", 0.6667, 0.3333, 0.3698], ["Ga", 0.8333, 0.6667, 0.3698], ["Ga", 0.8333, 0.1667, 0.3698], ["N", 0.1667, 0.6667, 0.3564], ["N", 0.3333, 1.0, 0.3564], ["N", 0.1667, 0.1667, 0.3564], ["N", 0.3333, 0.5, 0.3564], ["N", 0.5, 0.8333, 0.3564], ["N", 0.5, 0.3333, 0.3564], ["N", 0.6667, 0.6667, 0.3564], ["N", 0.8333, 1.0, 0.3564], ["N", 0.6667, 0.1667, 0.3564], ["N", 0.8333, 0.5, 0.3564], ["N", 0.0, 0.8333, 0.3564], ["N", 1.0, 0.3333, 0.3564], ["H", 0.3333, 1.0, 0.335], ["H", 0.1667, 0.1667, 0.335], ["H", 0.3333, 0.5, 0.335], ["H", 0.5, 0.8333, 0.335], ["H", 0.6667, 0.6667, 0.335], ["H", 0.6667, 0.1667, 0.335], ["H", 0.8333, 0.5, 0.335], ["H", 0.0, 0.8333, 0.335], ["H", 1.0, 0.3333, 0.335], ["Ga", 0.002, 0.5005, 0.9991], ["Ga", 0.17, 0.8284, 0.9988], ["Ga", 0.0006, 0.9982, 0.0018], ["Ga", 0.1753, 0.3457, 0.9998], ["Ga", 0.3326, 0.6714, 0.0028], ["Ga", 0.325, 0.1605, 0.9983], ["Ga", 0.5054, 0.5076, 0.9997], ["Ga", 0.6703, 0.8324, 0.0017], ["Ga", 0.4994, 0.9963, 0.9973], ["Ga", 0.6656, 0.3319, 0.0061], ["Ga", 0.8371, 0.6638, 0.999], ["Ga", 0.835, 0.1645, 0.9993], ["N", 0.1602, 0.6632, 0.0155], ["N", 0.3354, 0.9998, 0.0123], ["N", 0.1652, 0.1712, 0.0131], ["N", 0.3429, 0.5079, 0.0152], ["N", 0.5075, 0.8378, 0.0137], ["N", 0.4958, 0.3313, 0.0114], ["N", 0.6748, 0.6694, 0.014], ["N", 0.8346, 0.9992, 0.014], ["N", 0.6677, 0.1652, 0.0127], ["N", 0.8336, 0.4963, 0.0142], ["N", 0.0009, 0.8321, 0.0134], ["N", 1.0, 0.3326, 0.0123], ["Ga", 0.1652, 0.6665, 0.0551], ["Ga", 0.3335, 0.9995, 0.0533], ["Ga", 0.1665, 0.1678, 0.0541], ["Ga", 0.3346, 0.5011, 0.055], ["Ga", 0.5012, 0.8344, 0.0544], ["Ga", 0.4976, 0.333, 0.0542], ["Ga", 0.6683, 0.6672, 0.0545], ["Ga", 0.8337, 0.9998, 0.0547], ["Ga", 0.6667, 0.1646, 0.0544], ["Ga", 0.8353, 0.5012, 0.055], ["Ga", 0.0002, 0.8327, 0.054], ["Ga", 0.0002, 0.3337, 0.0536], ["N", 0.0, 0.5, 0.0677], ["N", 0.1667, 0.8333, 0.0677], ["N", 0.0, 0.0, 0.0677], ["N", 0.1667, 0.3333, 0.0677], ["N", 0.3333, 0.6667, 0.0677], ["N", 0.3333, 0.1667, 0.0677], ["N", 0.5, 0.5, 0.0677], ["N", 0.6667, 0.8333, 0.0677], ["N", 0.5, 0.0, 0.0677], ["N", 0.6667, 0.3333, 0.0677], ["N", 0.8333, 0.6667, 0.0677], ["N", 0.8333, 0.1667, 0.0677], ["Ga", 0.0, 0.5, 0.1087], ["Ga", 0.1667, 0.8333, 0.1087], ["Ga", 0.0, 0.0, 0.1087], ["Ga", 0.1667, 0.3333, 0.1087], ["Ga", 0.3333, 0.6667, 0.1087], ["Ga", 0.3333, 0.1667, 0.1087], ["Ga", 0.5, 0.5, 0.1087], ["Ga", 0.6667, 0.8333, 0.1087], ["Ga", 0.5, 0.0, 0.1087], ["Ga", 0.6667, 0.3333, 0.1087], ["Ga", 0.8333, 0.6667, 0.1087], ["Ga", 0.8333, 0.1667, 0.1087], ["N", 0.1667, 0.6667, 0.1221], ["N", 0.3333, 1.0, 0.1221], ["N", 0.1667, 0.1667, 0.1221], ["N", 0.3333, 0.5, 0.1221], ["N", 0.5, 0.8333, 0.1221], ["N", 0.5, 0.3333, 0.1221], ["N", 0.6667, 0.6667, 0.1221], ["N", 0.8333, 1.0, 0.1221], ["N", 0.6667, 0.1667, 0.1221], ["N", 0.8333, 0.5, 0.1221], ["N", 0.0, 0.8333, 0.1221], ["N", 1.0, 0.3333, 0.1221], ["Ga", 0.1667, 0.6667, 0.1631], ["Ga", 0.3333, 1.0, 0.1631], ["Ga", 0.1667, 0.1667, 0.1631], ["Ga", 0.3333, 0.5, 0.1631], ["Ga", 0.5, 0.8333, 0.1631], ["Ga", 0.5, 0.3333, 0.1631], ["Ga", 0.6667, 0.6667, 0.1631], ["Ga", 0.8333, 1.0, 0.1631], ["Ga", 0.6667, 0.1667, 0.1631], ["Ga", 0.8333, 0.5, 0.1631], ["Ga", 0.0, 0.8333, 0.1631], ["Ga", 1.0, 0.3333, 0.1631], ["N", 0.0, 0.5, 0.1764], ["N", 0.1667, 0.8333, 0.1764], ["N", 0.0, 0.0, 0.1764], ["N", 0.1667, 0.3333, 0.1764], ["N", 0.3333, 0.6667, 0.1764], ["N", 0.3333, 0.1667, 0.1764], ["N", 0.5, 0.5, 0.1764], ["N", 0.6667, 0.8333, 0.1764], ["N", 0.5, 0.0, 0.1764], ["N", 0.6667, 0.3333, 0.1764], ["N", 0.8333, 0.6667, 0.1764], ["N", 0.8333, 0.1667, 0.1764], ["Ga", 0.0, 0.5, 0.2174], ["Ga", 0.1667, 0.8333, 0.2174], ["Ga", 0.0, 0.0, 0.2174], ["Ga", 0.1667, 0.3333, 0.2174], ["Ga", 0.3333, 0.6667, 0.2174], ["Ga", 0.3333, 0.1667, 0.2174], ["Ga", 0.5, 0.5, 0.2174], ["Ga", 0.6667, 0.8333, 0.2174], ["Ga", 0.5, 0.0, 0.2174], ["Ga", 0.6667, 0.3333, 0.2174], ["Ga", 0.8333, 0.6667, 0.2174], ["Ga", 0.8333, 0.1667, 0.2174], ["N", 0.1667, 0.6667, 0.2308], ["N", 0.3333, 1.0, 0.2308], ["N", 0.1667, 0.1667, 0.2308], ["N", 0.3333, 0.5, 0.2308], ["N", 0.5, 0.8333, 0.2308], ["N", 0.5, 0.3333, 0.2308], ["N", 0.6667, 0.6667, 0.2308], ["N", 0.8333, 1.0, 0.2308], ["N", 0.6667, 0.1667, 0.2308], ["N", 0.8333, 0.5, 0.2308], ["N", 0.0, 0.8333, 0.2308], ["N", 1.0, 0.3333, 0.2308], ["H", 0.3333, 1.0, 0.2521], ["H", 0.1667, 0.1667, 0.2521], ["H", 0.3333, 0.5, 0.2521], ["H", 0.5, 0.8333, 0.2521], ["H", 0.6667, 0.6667, 0.2521], ["H", 0.6667, 0.1667, 0.2521], ["H", 0.8333, 0.5, 0.2521], ["H", 0.0, 0.8333, 0.2521], ["H", 1.0, 0.3333, 0.2521], ["Si", 0.6489, 0.5889, 0.8036], ["O", 0.1295, 0.5285, 0.7401], ["O", 0.0325, 0.3087, 0.6585], ["Si", 0.8327, 0.9971, 0.9469], ["O", 0.1342, 0.7465, 0.6987], ["O", 0.518, 0.0051, 0.6952], ["O", 0.9259, 0.2952, 0.8194], ["O", 0.8257, 0.1161, 0.6225], ["O", 0.0158, 0.2289, 0.8836], ["Zr", 0.9272, 0.6837, 0.7001], ["O", 0.0084, 0.5193, 0.9605], ["O", 0.6673, 0.4136, 0.727], ["Si", 0.3541, 0.5599, 0.7889], ["Si", 0.9136, 0.4211, 0.8042], ["Si", 0.5774, 0.9778, 0.7245], ["Si", 0.8526, 0.1213, 0.8879], ["O", 0.3933, 0.6225, 0.8686], ["O", 0.9099, 0.3392, 0.7052], ["O", 0.3723, 0.5989, 0.7562], ["Si", 0.7677, 0.5002, 0.8498], ["Si", 0.193, 0.2436, 0.7102], ["O", 0.0117, 0.6856, 0.9203], ["Si", 0.3733, 0.2152, 0.6598], ["O", 0.2901, 0.3705, 0.8931], ["O", 0.1168, 0.2111, 0.9298], ["O", 0.5933, 0.8692, 0.7938], ["O", 0.5925, 0.6119, 0.7327], ["O", 0.7162, 0.368, 0.8705], ["O", 0.6991, 0.8703, 0.6491], ["O", 0.8333, 0.0075, 0.913], ["O", 0.2699, 0.2168, 0.6836], ["O", 0.392, 0.9291, 0.7985], ["O", 0.9766, 0.8279, 0.6689], ["Si", 0.5997, 0.674, 0.9413], ["O", 0.5457, 0.5078, 0.8784], ["O", 0.9506, 0.4414, 0.6229], ["O", 0.2213, 0.4075, 0.7954], ["O", 0.5357, 0.8894, 0.8959], ["O", 0.341, 0.8175, 0.6602], ["Si", 0.2329, 0.7028, 0.6827], ["O", 0.2719, 0.2036, 0.7955], ["O", 0.4583, 0.661, 0.9295], ["O", 0.122, 0.9734, 0.9192], ["O", 0.9791, 0.0017, 0.9603], ["O", 0.2024, 0.1722, 0.7391], ["O", 0.6876, 0.1302, 0.736], ["O", 0.8075, 0.5242, 0.674], ["Si", 0.2289, 0.2934, 0.816], ["O", 0.8109, 0.6396, 0.8691], ["Si", 0.9193, 0.15, 0.8277], ["Si", 0.6869, 0.6575, 0.8832], ["O", 0.5729, 0.0218, 0.6409], ["Si", 0.3393, 0.9229, 0.7663], ["O", 0.0812, 0.7784, 0.6226], ["O", 0.1345, 0.8504, 0.9632], ["O", 0.8326, 0.6178, 0.9625], ["O", 0.2021, 0.4768, 0.6172], ["O", 0.8234, 0.7473, 0.6224], ["Si", 0.3171, 0.1993, 0.7632], ["O", 0.7019, 0.8374, 0.9586], ["O", 0.3116, 0.7352, 0.969], ["O", 0.5564, 0.6753, 0.6138], ["Zr", 0.4828, 0.0002, 0.9208], ["Si", 0.9958, 0.8468, 0.6367], ["O", 0.6623, 0.7769, 0.869], ["O", 0.4935, 0.5617, 0.7991], ["Si", 0.4488, 0.9806, 0.6651], ["O", 0.6949, 0.5466, 0.7749], ["O", 0.5329, 0.3288, 0.6686], ["O", 0.2215, 0.4305, 0.9657], ["Si", 0.3911, 0.4725, 0.8692], ["Zr", 0.2564, 0.5831, 0.9417], ["Si", 0.1371, 0.0881, 0.942], ["Si", 0.6747, 0.7222, 0.6386], ["O", 0.0285, 0.1781, 0.7037], ["O", 0.649, 0.4905, 0.8284], ["O", 0.4958, 0.8656, 0.8437], ["O", 0.3398, 0.242, 0.6279], ["O", 0.5462, 0.197, 0.9094], ["O", 0.5237, 0.0212, 0.9601], ["O", 0.3268, 0.6669, 0.7038], ["Si", 0.707, 0.303, 0.9011], ["O", 0.6732, 0.4454, 0.6226], ["O", 0.2812, 0.8598, 0.9172], ["O", 0.3383, 0.6752, 0.8066], ["O", 0.5564, 0.5515, 0.9635], ["O", 0.9387, 0.5867, 0.7396], ["O", 0.7464, 0.7545, 0.8108], ["Si", 0.1373, 0.3215, 0.9053], ["O", 0.6351, 0.869, 0.7191], ["O", 0.7929, 0.1039, 0.6768], ["O", 0.4477, 0.3521, 0.7559], ["O", 0.2721, 0.1462, 0.9615], ["Si", 0.5989, 0.4812, 0.747], ["O", 0.0811, 0.1889, 0.8305], ["Si", 0.077, 0.6201, 0.7578], ["O", 0.8179, 0.0739, 0.8552], ["Si", 0.7071, 0.7812, 0.7313], ["O", 0.3677, 0.0646, 0.6591], ["O", 0.7068, 0.6859, 0.9168], ["O", 0.3402, 0.3817, 0.8406], ["Si", 0.0773, 0.4487, 0.6409], ["O", 0.7722, 0.8542, 0.7612], ["O", 0.8573, 0.033, 0.8033], ["Si", 0.7264, 0.0304, 0.6476], ["Si", 0.2759, 0.5504, 0.7285], ["O", 0.139, 0.5733, 0.6627], ["O", 0.8217, 0.1197, 0.9619], ["O", 0.0475, 0.5503, 0.7889], ["Si", 0.6654, 0.4685, 0.6565], ["O", 0.8339, 0.7849, 0.7144], ["O", 0.0403, 0.9978, 0.6236], ["O", 0.8034, 0.3469, 0.779], ["O", 0.7683, 0.1948, 0.8997], ["Si", 0.9413, 0.237, 0.6869], ["Si", 0.9085, 0.561, 0.9418], ["Si", 0.5196, 0.7879, 0.8702], ["O", 0.4437, 0.9055, 0.7453], ["Si", 0.1367, 0.8391, 0.9299], ["O", 0.1856, 0.7865, 0.7614], ["Si", 0.7441, 0.8796, 0.7929], ["Si", 0.4553, 0.8372, 0.8112], ["O", 0.885, 0.5023, 0.8296], ["Zr", 0.7912, 0.339, 0.7374], ["O", 0.1237, 0.4555, 0.9123], ["O", 0.345, 0.0696, 0.7606], ["O", 0.7937, 0.4265, 0.9238], ["O", 0.2628, 0.4109, 0.7149], ["O", 0.6265, 0.5955, 0.6597]]}, "structure_after_r2scan": {"lattice_angstrom": [[9.567, 5.524, 0.0], [-9.567, 5.524, 0.0], [0.0, 0.0, 47.786]], "sites_fractional": [["Ga", 0.9928, 0.4951, 0.5871], ["Ga", 0.159, 0.8303, 0.5877], ["Ga", 0.0005, 0.0038, 0.5871], ["Ga", 0.1692, 0.3461, 0.5872], ["Ga", 0.3204, 0.6486, 0.5881], ["Ga", 0.3315, 0.1781, 0.5916], ["Ga", 0.5094, 0.5125, 0.586], ["Ga", 0.6574, 0.8193, 0.5837], ["Ga", 0.5023, 0.0037, 0.5875], ["Ga", 0.6695, 0.3503, 0.5904], ["Ga", 0.8375, 0.6742, 0.5847], ["Ga", 0.8326, 0.1645, 0.5865], ["N", 0.1648, 0.6643, 0.5747], ["N", 0.3328, 0.0045, 0.5779], ["N", 0.1672, 0.1757, 0.5751], ["N", 0.3405, 0.5019, 0.5721], ["N", 0.4909, 0.8302, 0.5761], ["N", 0.4992, 0.3377, 0.5749], ["N", 0.6731, 0.666, 0.5696], ["N", 0.8266, 0.9917, 0.5732], ["N", 0.6652, 0.1744, 0.5764], ["N", 0.8344, 0.5056, 0.5733], ["N", 0.0021, 0.8393, 0.5715], ["N", 0.997, 0.3296, 0.5726], ["Ga", 0.1661, 0.6662, 0.5334], ["Ga", 0.3325, 0.0013, 0.5343], ["Ga", 0.1672, 0.1684, 0.5339], ["Ga", 0.3343, 0.4998, 0.5321], ["Ga", 0.4979, 0.8325, 0.5331], ["Ga", 0.4999, 0.3338, 0.5339], ["Ga", 0.6676, 0.6658, 0.5305], ["Ga", 0.8337, 0.9989, 0.5327], ["Ga", 0.6671, 0.1692, 0.5338], ["Ga", 0.8332, 0.5006, 0.5329], ["Ga", 0.9997, 0.834, 0.5321], ["Ga", 0.0001, 0.3328, 0.5326], ["N", 0.0, 0.5, 0.5194], ["N", 0.1667, 0.8333, 0.5194], ["N", 0.0, 0.0, 0.5194], ["N", 0.1667, 0.3333, 0.5194], ["N", 0.3333, 0.6667, 0.5194], ["N", 0.3333, 0.1667, 0.5194], ["N", 0.5, 0.5, 0.5194], ["N", 0.6667, 0.8333, 0.5194], ["N", 0.5, 0.0, 0.5194], ["N", 0.6667, 0.3333, 0.5194], ["N", 0.8333, 0.6667, 0.5194], ["N", 0.8333, 0.1667, 0.5194], ["Ga", 0.0, 0.5, 0.4785], ["Ga", 0.1667, 0.8333, 0.4785], ["Ga", 0.0, 0.0, 0.4785], ["Ga", 0.1667, 0.3333, 0.4785], ["Ga", 0.3333, 0.6667, 0.4785], ["Ga", 0.3333, 0.1667, 0.4785], ["Ga", 0.5, 0.5, 0.4785], ["Ga", 0.6667, 0.8333, 0.4785], ["Ga", 0.5, 0.0, 0.4785], ["Ga", 0.6667, 0.3333, 0.4785], ["Ga", 0.8333, 0.6667, 0.4785], ["Ga", 0.8333, 0.1667, 0.4785], ["N", 0.1667, 0.6667, 0.4651], ["N", 0.3333, 1.0, 0.4651], ["N", 0.1667, 0.1667, 0.4651], ["N", 0.3333, 0.5, 0.4651], ["N", 0.5, 0.8333, 0.4651], ["N", 0.5, 0.3333, 0.4651], ["N", 0.6667, 0.6667, 0.4651], ["N", 0.8333, 1.0, 0.4651], ["N", 0.6667, 0.1667, 0.4651], ["N", 0.8333, 0.5, 0.4651], ["N", 0.0, 0.8333, 0.4651], ["N", 1.0, 0.3333, 0.4651], ["Ga", 0.1667, 0.6667, 0.4241], ["Ga", 0.3333, 1.0, 0.4241], ["Ga", 0.1667, 0.1667, 0.4241], ["Ga", 0.3333, 0.5, 0.4241], ["Ga", 0.5, 0.8333, 0.4241], ["Ga", 0.5, 0.3333, 0.4241], ["Ga", 0.6667, 0.6667, 0.4241], ["Ga", 0.8333, 1.0, 0.4241], ["Ga", 0.6667, 0.1667, 0.4241], ["Ga", 0.8333, 0.5, 0.4241], ["Ga", 0.0, 0.8333, 0.4241], ["Ga", 1.0, 0.3333, 0.4241], ["N", 0.0, 0.5, 0.4107], ["N", 0.1667, 0.8333, 0.4107], ["N", 0.0, 0.0, 0.4107], ["N", 0.1667, 0.3333, 0.4107], ["N", 0.3333, 0.6667, 0.4107], ["N", 0.3333, 0.1667, 0.4107], ["N", 0.5, 0.5, 0.4107], ["N", 0.6667, 0.8333, 0.4107], ["N", 0.5, 0.0, 0.4107], ["N", 0.6667, 0.3333, 0.4107], ["N", 0.8333, 0.6667, 0.4107], ["N", 0.8333, 0.1667, 0.4107], ["Ga", 0.0, 0.5, 0.3698], ["Ga", 0.1667, 0.8333, 0.3698], ["Ga", 0.0, 0.0, 0.3698], ["Ga", 0.1667, 0.3333, 0.3698], ["Ga", 0.3333, 0.6667, 0.3698], ["Ga", 0.3333, 0.1667, 0.3698], ["Ga", 0.5, 0.5, 0.3698], ["Ga", 0.6667, 0.8333, 0.3698], ["Ga", 0.5, 0.0, 0.3698], ["Ga", 0.6667, 0.3333, 0.3698], ["Ga", 0.8333, 0.6667, 0.3698], ["Ga", 0.8333, 0.1667, 0.3698], ["N", 0.1667, 0.6667, 0.3564], ["N", 0.3333, 1.0, 0.3564], ["N", 0.1667, 0.1667, 0.3564], ["N", 0.3333, 0.5, 0.3564], ["N", 0.5, 0.8333, 0.3564], ["N", 0.5, 0.3333, 0.3564], ["N", 0.6667, 0.6667, 0.3564], ["N", 0.8333, 1.0, 0.3564], ["N", 0.6667, 0.1667, 0.3564], ["N", 0.8333, 0.5, 0.3564], ["N", 0.0, 0.8333, 0.3564], ["N", 1.0, 0.3333, 0.3564], ["H", 0.3333, 1.0, 0.335], ["H", 0.1667, 0.1667, 0.335], ["H", 0.3333, 0.5, 0.335], ["H", 0.5, 0.8333, 0.335], ["H", 0.6667, 0.6667, 0.335], ["H", 0.6667, 0.1667, 0.335], ["H", 0.8333, 0.5, 0.335], ["H", 0.0, 0.8333, 0.335], ["H", 1.0, 0.3333, 0.335], ["Ga", 0.0, 0.4993, 0.9992], ["Ga", 0.1731, 0.8254, 0.9974], ["Ga", 0.0003, 0.9966, 0.0014], ["Ga", 0.1745, 0.348, 0.9994], ["Ga", 0.3303, 0.6699, 0.0027], ["Ga", 0.3232, 0.1598, 0.9979], ["Ga", 0.5049, 0.5074, 0.9997], ["Ga", 0.6694, 0.8312, 0.0016], ["Ga", 0.4981, 0.9941, 0.9962], ["Ga", 0.6647, 0.3313, 0.0055], ["Ga", 0.8373, 0.6633, 0.9989], ["Ga", 0.8337, 0.1631, 0.9993], ["N", 0.1576, 0.6604, 0.0158], ["N", 0.335, 0.9993, 0.0116], ["N", 0.1639, 0.1717, 0.0127], ["N", 0.3426, 0.5075, 0.0152], ["N", 0.5069, 0.8369, 0.0135], ["N", 0.4947, 0.3307, 0.0112], ["N", 0.6745, 0.6686, 0.0139], ["N", 0.8343, 0.9979, 0.0139], ["N", 0.666, 0.1638, 0.0123], ["N", 0.8326, 0.4956, 0.0142], ["N", 0.0014, 0.8314, 0.0132], ["N", 0.9983, 0.3316, 0.0123], ["Ga", 0.1648, 0.6664, 0.0551], ["Ga", 0.3332, 0.999, 0.0529], ["Ga", 0.1662, 0.1678, 0.0538], ["Ga", 0.3345, 0.5011, 0.0549], ["Ga", 0.5012, 0.8344, 0.0542], ["Ga", 0.4973, 0.3328, 0.054], ["Ga", 0.6684, 0.6673, 0.0543], ["Ga", 0.8336, 0.9996, 0.0545], ["Ga", 0.6662, 0.1642, 0.054], ["Ga", 0.8353, 0.5012, 0.0548], ["Ga", 0.0003, 0.8325, 0.0537], ["Ga", 0.0, 0.3337, 0.0535], ["N", 0.0, 0.5, 0.0677], ["N", 0.1667, 0.8333, 0.0677], ["N", 0.0, 0.0, 0.0677], ["N", 0.1667, 0.3333, 0.0677], ["N", 0.3333, 0.6667, 0.0677], ["N", 0.3333, 0.1667, 0.0677], ["N", 0.5, 0.5, 0.0677], ["N", 0.6667, 0.8333, 0.0677], ["N", 0.5, 0.0, 0.0677], ["N", 0.6667, 0.3333, 0.0677], ["N", 0.8333, 0.6667, 0.0677], ["N", 0.8333, 0.1667, 0.0677], ["Ga", 0.0, 0.5, 0.1087], ["Ga", 0.1667, 0.8333, 0.1087], ["Ga", 0.0, 0.0, 0.1087], ["Ga", 0.1667, 0.3333, 0.1087], ["Ga", 0.3333, 0.6667, 0.1087], ["Ga", 0.3333, 0.1667, 0.1087], ["Ga", 0.5, 0.5, 0.1087], ["Ga", 0.6667, 0.8333, 0.1087], ["Ga", 0.5, 0.0, 0.1087], ["Ga", 0.6667, 0.3333, 0.1087], ["Ga", 0.8333, 0.6667, 0.1087], ["Ga", 0.8333, 0.1667, 0.1087], ["N", 0.1667, 0.6667, 0.1221], ["N", 0.3333, 1.0, 0.1221], ["N", 0.1667, 0.1667, 0.1221], ["N", 0.3333, 0.5, 0.1221], ["N", 0.5, 0.8333, 0.1221], ["N", 0.5, 0.3333, 0.1221], ["N", 0.6667, 0.6667, 0.1221], ["N", 0.8333, 1.0, 0.1221], ["N", 0.6667, 0.1667, 0.1221], ["N", 0.8333, 0.5, 0.1221], ["N", 0.0, 0.8333, 0.1221], ["N", 1.0, 0.3333, 0.1221], ["Ga", 0.1667, 0.6667, 0.1631], ["Ga", 0.3333, 1.0, 0.1631], ["Ga", 0.1667, 0.1667, 0.1631], ["Ga", 0.3333, 0.5, 0.1631], ["Ga", 0.5, 0.8333, 0.1631], ["Ga", 0.5, 0.3333, 0.1631], ["Ga", 0.6667, 0.6667, 0.1631], ["Ga", 0.8333, 1.0, 0.1631], ["Ga", 0.6667, 0.1667, 0.1631], ["Ga", 0.8333, 0.5, 0.1631], ["Ga", 0.0, 0.8333, 0.1631], ["Ga", 1.0, 0.3333, 0.1631], ["N", 0.0, 0.5, 0.1764], ["N", 0.1667, 0.8333, 0.1764], ["N", 0.0, 0.0, 0.1764], ["N", 0.1667, 0.3333, 0.1764], ["N", 0.3333, 0.6667, 0.1764], ["N", 0.3333, 0.1667, 0.1764], ["N", 0.5, 0.5, 0.1764], ["N", 0.6667, 0.8333, 0.1764], ["N", 0.5, 0.0, 0.1764], ["N", 0.6667, 0.3333, 0.1764], ["N", 0.8333, 0.6667, 0.1764], ["N", 0.8333, 0.1667, 0.1764], ["Ga", 0.0, 0.5, 0.2174], ["Ga", 0.1667, 0.8333, 0.2174], ["Ga", 0.0, 0.0, 0.2174], ["Ga", 0.1667, 0.3333, 0.2174], ["Ga", 0.3333, 0.6667, 0.2174], ["Ga", 0.3333, 0.1667, 0.2174], ["Ga", 0.5, 0.5, 0.2174], ["Ga", 0.6667, 0.8333, 0.2174], ["Ga", 0.5, 0.0, 0.2174], ["Ga", 0.6667, 0.3333, 0.2174], ["Ga", 0.8333, 0.6667, 0.2174], ["Ga", 0.8333, 0.1667, 0.2174], ["N", 0.1667, 0.6667, 0.2308], ["N", 0.3333, 1.0, 0.2308], ["N", 0.1667, 0.1667, 0.2308], ["N", 0.3333, 0.5, 0.2308], ["N", 0.5, 0.8333, 0.2308], ["N", 0.5, 0.3333, 0.2308], ["N", 0.6667, 0.6667, 0.2308], ["N", 0.8333, 1.0, 0.2308], ["N", 0.6667, 0.1667, 0.2308], ["N", 0.8333, 0.5, 0.2308], ["N", 0.0, 0.8333, 0.2308], ["N", 1.0, 0.3333, 0.2308], ["H", 0.3333, 1.0, 0.2521], ["H", 0.1667, 0.1667, 0.2521], ["H", 0.3333, 0.5, 0.2521], ["H", 0.5, 0.8333, 0.2521], ["H", 0.6667, 0.6667, 0.2521], ["H", 0.6667, 0.1667, 0.2521], ["H", 0.8333, 0.5, 0.2521], ["H", 0.0, 0.8333, 0.2521], ["H", 1.0, 0.3333, 0.2521], ["Si", 0.642, 0.5792, 0.8035], ["O", 0.1294, 0.5235, 0.7406], ["O", 0.0303, 0.3019, 0.6581], ["Si", 0.8287, 0.996, 0.9468], ["O", 0.1404, 0.7483, 0.699], ["O", 0.5194, 0.9878, 0.6932], ["O", 0.9199, 0.2877, 0.8195], ["O", 0.8252, 0.1117, 0.622], ["O", 0.9991, 0.2354, 0.8856], ["Zr", 0.931, 0.6785, 0.7001], ["O", 0.0052, 0.5246, 0.9606], ["O", 0.6584, 0.3925, 0.7279], ["Si", 0.3487, 0.5475, 0.787], ["Si", 0.9047, 0.4115, 0.8041], ["Si", 0.5723, 0.9616, 0.7236], ["Si", 0.8398, 0.1156, 0.8883], ["O", 0.3832, 0.6117, 0.8669], ["O", 0.912, 0.327, 0.7058], ["O", 0.3708, 0.578, 0.7538], ["Si", 0.757, 0.4903, 0.85], ["Si", 0.1856, 0.2291, 0.7089], ["O", 0.002, 0.6853, 0.9203], ["Si", 0.3746, 0.2067, 0.6598], ["O", 0.274, 0.3594, 0.891], ["O", 0.1142, 0.216, 0.9305], ["O", 0.5887, 0.8572, 0.7914], ["O", 0.5968, 0.6007, 0.7324], ["O", 0.7053, 0.3584, 0.8709], ["O", 0.7015, 0.8646, 0.6484], ["O", 0.8257, 0.0028, 0.913], ["O", 0.2678, 0.2024, 0.6834], ["O", 0.3908, 0.9232, 0.7962], ["O", 0.9746, 0.8206, 0.6686], ["Si", 0.5899, 0.6756, 0.9413], ["O", 0.5331, 0.4978, 0.879], ["O", 0.947, 0.4346, 0.6227], ["O", 0.2154, 0.3963, 0.7944], ["O", 0.5201, 0.8796, 0.8933], ["O", 0.3362, 0.8049, 0.6587], ["Si", 0.2299, 0.6954, 0.6823], ["O", 0.2614, 0.1891, 0.7946], ["O", 0.45, 0.6714, 0.9309], ["O", 0.1199, 0.9755, 0.9186], ["O", 0.9759, 0.0014, 0.9598], ["O", 0.1952, 0.1635, 0.7385], ["O", 0.6815, 0.1142, 0.7354], ["O", 0.8072, 0.5142, 0.6751], ["Si", 0.2216, 0.282, 0.8152], ["O", 0.7992, 0.6287, 0.8696], ["Si", 0.9127, 0.1421, 0.8277], ["Si", 0.6744, 0.6481, 0.883], ["O", 0.5686, 0.0077, 0.6387], ["Si", 0.3331, 0.9139, 0.7645], ["O", 0.0839, 0.7798, 0.6224], ["O", 0.1205, 0.8489, 0.9631], ["O", 0.8188, 0.6081, 0.9625], ["O", 0.2, 0.4746, 0.6178], ["O", 0.8233, 0.7408, 0.6221], ["Si", 0.31, 0.1891, 0.7624], ["O", 0.6984, 0.8371, 0.9587], ["O", 0.3048, 0.7481, 0.971], ["O", 0.5551, 0.6661, 0.6144], ["Zr", 0.4798, 0.9963, 0.9195], ["Si", 0.9949, 0.8439, 0.6365], ["O", 0.6518, 0.7671, 0.8679], ["O", 0.4876, 0.5542, 0.7989], ["Si", 0.4468, 0.9672, 0.6637], ["O", 0.6883, 0.5314, 0.7755], ["O", 0.5317, 0.3228, 0.6694], ["O", 0.2147, 0.4476, 0.9667], ["Si", 0.3805, 0.4615, 0.8678], ["Zr", 0.2473, 0.598, 0.9419], ["Si", 0.1336, 0.0899, 0.9416], ["Si", 0.6753, 0.7146, 0.6388], ["O", 0.0214, 0.1572, 0.7014], ["O", 0.6381, 0.4819, 0.8289], ["O", 0.488, 0.8524, 0.8409], ["O", 0.3425, 0.2347, 0.6279], ["O", 0.5333, 0.195, 0.911], ["O", 0.5251, 0.0167, 0.9587], ["O", 0.3221, 0.654, 0.7025], ["Si", 0.6942, 0.2959, 0.9017], ["O", 0.6737, 0.4365, 0.6236], ["O", 0.274, 0.8519, 0.919], ["O", 0.3301, 0.6662, 0.8026], ["O", 0.5442, 0.5522, 0.9633], ["O", 0.9339, 0.5754, 0.7387], ["O", 0.741, 0.7449, 0.8104], ["Si", 0.1301, 0.3241, 0.9056], ["O", 0.6315, 0.8538, 0.7191], ["O", 0.7875, 0.0979, 0.6758], ["O", 0.4401, 0.3433, 0.7559], ["O", 0.2681, 0.1458, 0.9612], ["Si", 0.5951, 0.4672, 0.7472], ["O", 0.0749, 0.1816, 0.8306], ["Si", 0.0711, 0.6117, 0.7577], ["O", 0.8132, 0.0685, 0.8556], ["Si", 0.7084, 0.7704, 0.7313], ["O", 0.3727, 0.058, 0.6584], ["O", 0.6925, 0.6814, 0.9165], ["O", 0.3357, 0.3704, 0.8393], ["Si", 0.073, 0.4429, 0.6412], ["O", 0.7751, 0.8459, 0.7609], ["O", 0.8491, 0.0238, 0.8036], ["Si", 0.7251, 0.0229, 0.6466], ["Si", 0.269, 0.5368, 0.7271], ["O", 0.1245, 0.5651, 0.6634], ["O", 0.8214, 0.1203, 0.9619], ["O", 0.037, 0.5422, 0.7887], ["Si", 0.6663, 0.461, 0.6573], ["O", 0.8371, 0.7777, 0.7143], ["O", 0.035, 0.9946, 0.6239], ["O", 0.7965, 0.3344, 0.7787], ["O", 0.7416, 0.1749, 0.9004], ["Si", 0.9386, 0.2256, 0.6863], ["Si", 0.9001, 0.5585, 0.9416], ["Si", 0.5085, 0.7773, 0.868], ["O", 0.4333, 0.8915, 0.743], ["Si", 0.1289, 0.8387, 0.9299], ["O", 0.1774, 0.7787, 0.761], ["Si", 0.7407, 0.8702, 0.7922], ["Si", 0.45, 0.8265, 0.8083], ["O", 0.8728, 0.4903, 0.8296], ["Zr", 0.7863, 0.3227, 0.7373], ["O", 0.1276, 0.4638, 0.9125], ["O", 0.3406, 0.0615, 0.7587], ["O", 0.7894, 0.4196, 0.9239], ["O", 0.2466, 0.3957, 0.7124], ["O", 0.6307, 0.5906, 0.6603]]}, "definitions": "The barrier for holes is the channel's valence edge less the insulator's, and that for electrons is the insulator's conduction edge less the channel's. By our own rule, the glass's valence edge passes over one filled level for every 20 anions, which in oxides usually puts it 0.2 to 0.7 eV under the highest, and with nitrogen can put it further. Its conduction edge passes over up to as many empty levels that are spread over fewer than ten atoms.", "run_times": ["r²SCAN and HSE06 on the channel's crystal (4 atoms): 11 s on 16 vCPUs (Intel Xeon).", "melt, quench and vibrations of the glass with PET-MAD, 6 runs (114 atoms): 2,374 to 2,482 s each on 4 vCPUs (AMD EPYC).", "r²SCAN relaxation of the glass in the DFT code, 6 runs (114 atoms): 124 to 277 s each on 16 vCPUs (AMD EPYC, Intel Xeon).", "levels of the glass in the DFT code, once with HSE06 and twice with dielectric-dependent PBE0, 6 runs (114 atoms): 188 to 464 s each on 16 vCPUs (AMD EPYC, Intel Xeon).", "melt and quench of the insulator on the channel with PET-MAD, 10 runs (297 atoms): 1,053 to 2,272 s each on 16 vCPUs (AMD EPYC, Intel Xeon).", "r²SCAN relaxation of the stack in the DFT code, 10 runs (387 atoms): 348 to 521 s each on 16 vCPUs (AMD EPYC)."]}